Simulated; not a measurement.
{"formula": "Li3VO4·8H2O", "space_group": "P1", "property": "Seebeck coefficient against doping and temperature", "of": {"carriers": "holes"}, "method": {"name": "Boltzmann equation at a constant relaxation time, on HSE06's bands with spin–orbit coupling, as our own script fitted them to its levels and r²SCAN's", "program": "The DFT code and BoltzTraP2 26.3.1", "known_error": "In our only tests with gaps over 1 eV in r²SCAN, on three oxides and TiCoSb, whose gaps reach 2.2 eV, it fell short of all 14 measured coefficients, typically by a third."}, "notes": ["BoltzTraP2 interpolated the bands from 74 k-points that symmetry leaves distinct, and misses further points near the edges by about 1 meV.", "Each mass is that of one parabolic band with as many holes and the same conductivity or Seebeck coefficient.", "The values without an axis are for grains of all orientations side by side. In so low a symmetry the axes are the conductivity's principal ones, which are found anew at each doping and temperature.", "While one sign of carrier conducts, the coefficient depends on how the relaxation time changes with energy, and not on its length. The second set of values has scattering in proportion to the density of states, which in doped crystals missed measurements by more, nearly always falling short, and sometimes had the wrong sign.", "Doping only moves the Fermi level in the static crystal's bands, which is crude at 10²¹ per cm³. Phonon drag and polarons are left out, and whether the crystal can be so doped or so heated isn't calculated.", "The remaining notes are on the crystal's structure and ground state.", "In a chromate or an alkali metal's vanadate, the gap in r²SCAN+rVV10 can be too wide, as four were by 15 to 23% in our tests."], "caution": "Some of these results are doubtful; see the notes after them.", "values": {"net_doping_per_cm3": [1e+18, 1e+19, 1e+20, 1e+21], "seebeck_coefficient_microvolt_per_K": {"300 K": [770, 572, 374, 179], "600 K": [828, 630, 431, 233], "900 K": [847, 649, 450, 250]}, "seebeck_coefficient_with_scattering_by_density_of_states_microvolt_per_K": {"300 K": [727, 528, 331, 140], "600 K": [811, 612, 414, 218], "900 K": [840, 641, 443, 244]}, "seebeck_coefficient_by_axis_microvolt_per_K": {"best conducting": {"300 K": [769, 570, 372, 177], "600 K": [825, 626, 428, 228], "900 K": [842, 644, 445, 244]}, "second": {"300 K": [758, 560, 362, 168], "600 K": [835, 637, 439, 242], "900 K": [860, 662, 463, 264]}, "third": {"300 K": [813, 614, 416, 215], "600 K": [834, 635, 437, 235], "900 K": [844, 645, 446, 245]}}, "conductivity_over_relaxation_time_1e18_per_ohm_m_s": {"300 K": [0.0015, 0.015, 0.15, 1.3], "600 K": [0.0008, 0.008, 0.079, 0.74], "900 K": [0.00055, 0.0055, 0.055, 0.52]}, "conductivity_over_relaxation_time_by_axis_1e18_per_ohm_m_s": {"best conducting": {"300 K": [0.003, 0.03, 0.3, 2.5], "600 K": [0.0015, 0.015, 0.15, 1.4], "900 K": [0.001, 0.01, 0.1, 0.97]}, "second": {"300 K": [0.0012, 0.012, 0.12, 0.97], "600 K": [0.00061, 0.0061, 0.061, 0.56], "900 K": [0.00044, 0.0044, 0.044, 0.42]}, "third": {"300 K": [0.0004, 0.004, 0.04, 0.39], "600 K": [0.00025, 0.0025, 0.025, 0.24], "900 K": [0.00017, 0.0017, 0.017, 0.16]}}, "fermi_level_below_the_valence_band_top_eV": {"300 K": [-0.19, -0.13, -0.07, 0.0], "600 K": [-0.43, -0.31, -0.19, -0.07], "900 K": [-0.68, -0.5, -0.32, -0.14]}, "conductivity_mass_in_electron_masses": {"300 K": [18, 18, 19, 22], "600 K": [35, 35, 36, 38], "900 K": [51, 51, 51, 54]}, "seebeck_mass_in_electron_masses": {"300 K": [8.5, 8.5, 8.5, 8.0], "600 K": [6.7, 6.7, 6.7, 6.3], "900 K": [5.2, 5.1, 5.1, 4.9]}, "highest_power_factor_over_relaxation_time_1e10_W_per_m_K2_s": {"300 K": 4.2, "600 K": 4.0, "900 K": 3.2}, "doping_at_that_power_factor_per_cm3": {"300 K": 8e+20, "600 K": 1e+21, "900 K": 1e+21}, "seebeck_coefficient_at_that_power_factor_microvolt_per_K": {"300 K": 195, "600 K": 233, "900 K": 250}, "gap_of_these_bands_eV": 5.77}, "structure": {"cell": {"a": 5.859, "b": 6.448, "c": 7.229, "alpha": 88.92, "beta": 89.54, "gamma": 88.95}, "sites": [["Li", "1a", 0, 0, 0], ["Li", "1a", 0.0929, 0.6165, 0.4833], ["Li", "1a", 0.5005, 0.1096, 0.7679], ["V", "1a", 0.5861, 0.4913, 0.2692], ["O", "1a", 0.0109, 0.4978, 0.7251], ["O", "1a", 0.0135, 0.911, 0.4967], ["O", "1a", 0.0862, 0.1641, 0.2063], ["O", "1a", 0.0871, 0.7135, 0.0332], ["O", "1a", 0.166, 0.1067, 0.7874], ["O", "1a", 0.4223, 0.5956, 0.4433], ["O", "1a", 0.523, 0.6169, 0.0643], ["O", "1a", 0.523, 0.2338, 0.25], ["O", "1a", 0.5633, 0.9733, 0.5354], ["O", "1a", 0.5668, 0.4042, 0.7547], ["O", "1a", 0.6655, -0.0041, 0.9816], ["O", "1a", 0.8719, 0.5117, 0.3106], ["H", "1a", 0.0373, 0.5794, 0.8374], ["H", "1a", 0.0469, 0.9996, 0.3866], ["H", "1a", 0.1147, 0.0334, 0.6757], ["H", "1a", 0.1188, 0.2533, 0.7661], ["H", "1a", 0.2513, 0.1968, 0.2172], ["H", "1a", 0.2521, 0.6789, 0.0523], ["H", "1a", 0.4992, 0.482, 0.6482], ["H", "1a", 0.4997, 0.8379, 0.5005], ["H", "1a", 0.538, 0.486, 0.8683], ["H", "1a", 0.541, 0.0693, 0.4269], ["H", "1a", 0.6115, 0.0846, 0.086], ["H", "1a", 0.6153, 0.8529, 0.0143], ["H", "1a", 0.8461, 0.9268, 0.5139], ["H", "1a", 0.8467, 0.4645, 0.73], ["H", "1a", 1.0018, 0.2916, 0.2442], ["H", "1a", 1.0032, 0.6399, 0.1337]], "relaxed_in": "r²SCAN+rVV10", "starting_structure": "a calculated one from the Materials Project"}, "ground_state": {"method": "r²SCAN+rVV10", "program": "dft", "energy_above_hull_meV_per_atom": 0, "magnetic_order": "none"}, "notes_on_the_results": {"notes": ["The holes are so heavy that they may hop rather than move in bands, which the calculation assumes.", "The bands are r²SCAN's, corrected by a fit to HSE06's own levels at 40 k-points. Near the edges the fit misses a point that is left out of it by about 2 meV, on average.", "The bands have a gap of 5.77 eV, against a gap of 4.51 eV in r²SCAN with spin–orbit coupling.", "Within 0.3 eV of their top, the valence bands have maxima at the zone-boundary point k = (0, 0.5, 0) (one valley), at the zone-boundary point k = (0.5, 0, 0) (one valley, 0.07 eV lower) and at the zone-boundary point k = (0, 0.5, 0) (one valley, 0.14 eV lower). Here k is in the reciprocal axes of the conventional cell. Valleys with a barrier of under 15 meV between them count as one.", "The highest power factor is sought among the dopings of 10¹⁷ to 10²¹ per cm³ that give the coefficient the carriers' own sign, and leave the Fermi level within 0.5 eV of the gap. At 600 and 900 K it is still rising at one of those limits."]}, "run_times": {"this_property": ["r²SCAN single point, 2 runs (32 atoms): 8 s (36 k-points) and 16 s (144 k-points) on 16 vCPUs (AMD EPYC).", "r²SCAN single point with band energies, 2 runs (32 atoms, 36 k-points): 16 s (bands at 129 k-points) and 20 s (bands at 68 k-points) on 16 vCPUs.", "r²SCAN+SOC single point with band energies, 4 runs (32 atoms, 36 k-points): from 15 s (bands at 4 k-points) to 36 s (bands at 40 k-points) on 16 vCPUs (Intel Xeon), summing to 1.7 min.", "Gaussian-process model of a hybrid's correction to the bands, 3 runs: 1 s each on 4 vCPUs (AMD EPYC), summing to 3 s.", "HSE06+SOC single point with band energies, 2 runs (32 atoms, 16 k-points, light settings): 2.9 min (bands at 12 k-points) and 4.8 min (bands at 18 k-points) on 16 vCPUs (Intel Xeon).", "BoltzTraP2, band interpolation and Boltzmann transport (32 atoms, 20 bands, 74 irreducible k-points): 4 s on 4 vCPUs (AMD EPYC).", "BoltzTraP2, band interpolation and search for valleys (32 atoms, 20 bands, 74 irreducible k-points): 2 s on 4 vCPUs (AMD EPYC).", "Together these used 2.8 vCPU-hours."]}}